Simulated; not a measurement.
{"formula": "SrAgBi2", "space_group": "I4/mmm", "property": "relaxed structure and formation energy", "method": {"name": "r²SCAN+rVV10", "program": "our DFT code", "known_error": "On compounds with a large volume per atom in our tests, it missed measured formation enthalpies by 0.06 eV per atom and volumes by 1.7% on average. Its competing phases and elements may have used any of our builds. Put on one zero, their energies agreed within 0.13 meV per atom in nine of ten, but about one magnetic run in fifty ended in another state."}, "notes": ["A learned potential took the relaxation's first steps, and DFT finished it. No distortion of lower symmetry was looked for, except any that an order of spins or orbitals brings, so the crystal may be unstable against one.", "The values with spin–orbit coupling rest on a further run, with no atom moved. All the others leave it out. In our tests on six compounds, our DFT code and VASP differed by 0.01 eV per atom on average in the coupling's effect on the formation energy.", "The hull is built from a list of measured and predicted phases of these elements, in the same method. Most of those were relaxed by a learned potential and then loosely by DFT, which in a few left the potential's cell as it was.", "In our tests the cohesive energies of 22 transition metals missed by 0.4 eV per atom on average, and a compound carries its elements' errors in proportion.", "Without spin–orbit coupling, which lowers free atoms of Tl, Pb, Bi and Po, the cohesive energy is too high.", "The states at the Fermi level are averaged over about 0.1 eV.", "A label such as Bi1 counts that element's sites, in the structure's order.", "The formation energy is relative to fcc Sr (ferromagnetic in r²SCAN+rVV10, unlike the real metal; the moments lower that metal by about 8 meV per Sr atom), fcc Ag and rhombohedral Bi."], "caution": "Some of these results are doubtful; see the notes after them.", "values": {"formation_energy_eV_per_atom": -0.486, "energy_above_hull_meV_per_atom": 58, "cohesive_energy_eV_per_atom": 3.04, "band_gap_eV": 0.0, "states_at_fermi_level_per_eV_per_atom": 0.56, "unenhanced_sommerfeld_coefficient_mJ_per_K2_per_mol_of_atoms": 1.32, "density_g_per_cm3": 8.81, "volume_Å3_per_atom": 28.92, "magnetic_order": "none", "formation_energy_with_spin_orbit_eV_per_atom": -0.507, "band_gap_with_spin_orbit_eV": 0.0, "states_at_fermi_level_with_spin_orbit_per_eV_per_atom": 0.39, "dimensions_of_bonding": 3, "is_polar": false, "nearest_neighbours_Å": {"Ag–Bi": 2.93, "Bi–Bi": 3.32, "Sr–Bi": 3.42}, "neighbours": {"Sr": "8 Bi (4 at 3.42 and 4 at 3.55 Å) and 4 Ag at 3.50 Å [distorted cuboctahedron]", "Ag": "4 Bi at 2.93 Å, 4 Ag at 3.32 Å and 4 Sr at 3.50 Å", "Bi1": "4 Bi at 3.32 Å and 4 Sr at 3.55 Å", "Bi2": "4 Ag at 2.93 Å and 4 Sr at 3.42 Å"}, "lowest_mixture_of_other_formulas": [{"formula": "SrBi2", "space_group": "P2_1/m", "share_of_atoms": 0.75, "formation_energy_eV_per_atom": -0.726, "structure_is_by_analogy": true}, {"formula": "Ag", "share_of_atoms": 0.25}], "energy_above_that_mixture_meV_per_atom": 58}, "structure": {"cell": {"a": 4.691, "c": 21.027}, "sites": [["Sr", "4e", 0, 0, 0.1267], ["Ag", "4d", 0, 0.5, 0.25], ["Bi", "4c", 0, 0.5, 0], ["Bi", "4e", 0, 0, 0.3331]], "relaxed_in": "r²SCAN+rVV10", "before_relaxation": {"source": "a calculated one, made by putting other elements into a structure from the Materials Project or the Crystallography Open Database and relaxing it with the learned potential PET-OMat", "space_group": "I4/mmm", "cell": {"a": 4.74, "c": 21.489}, "sites": [["Sr", "4e", 0, 0, 0.1252], ["Ag", "4d", 0, 0.5, 0.25], ["Bi", "4c", 0, 0.5, 0], ["Bi", "4e", 0, 0, 0.3321]]}}, "notes_on_the_results": {"notes": ["Another structure of this formula, one from Alexandria in space group P4/nmm, lies 6 meV per atom below the crystal. That structure has a formation energy of −0.493 eV per atom and 29.0 Å³ per atom, and is listed with 8 atoms in its primitive cell. On its own mesh of k-points, that structure's gap is zero in r²SCAN+rVV10.", "No lower state came from starting with parallel or opposed spins.", "Spin–orbit coupling's change in the states at the Fermi level is so large that it may come from a sharp peak in the density of states, and is then unreliable."]}, "run_times": {"relaxation_and_ground_state": ["Our DFT code, r²SCAN+rVV10 single point, 11 runs: from 6 s (8 atoms, 144 k-points, light settings) to 2.8 min (16 atoms, 100 k-points, spin-polarised, light settings) on 4 vCPUs, summing to 5.7 min.", "Our DFT code, r²SCAN+rVV10 relaxation (8 atoms, 243 k-points, 6 steps): 8 s on 16 vCPUs (AMD EPYC).", "Our DFT code, r²SCAN+rVV10 single point with band energies (8 atoms, 243 k-points, bands at 127 k-points): 68 s on 4 vCPUs (AMD EPYC 7R32).", "Our DFT code, r²SCAN+rVV10 single point with density of states (8 atoms, 72 k-points, 576-point k-mesh for the density of states): 9 s on 4 vCPUs (AMD EPYC 9R45).", "Our DFT code, r²SCAN+rVV10+SOC single point with density of states (8 atoms, 72 k-points, 576-point k-mesh for the density of states): 27 s on 4 vCPUs (Intel Xeon 6975P-C).", "Together these used 32 vCPU-minutes."]}}